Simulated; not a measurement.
{"formula": "MgZn3Se4", "space_group": "P-43m", "property": "point defect", "of": {"defect": "Li on Mg's site"}, "method": {"name": "r²SCAN supercell at one k-point, searched from several starting structures in PBEsol, corrected for its size, and set against HSE06's band edges, with the energies of the states that are stable or nearly so from a larger supercell of 96 atoms", "program": "VASP 6.6.1, with our DFT code for the band edges and the permittivity, and pydefect 0.10.1 for the correction", "known_error": "Twenty-four acceptors' levels were 0.26 eV from measured ones on average, and mostly too deep, and localised holes were up to 0.8 eV too deep; formation energies were 0.5 eV off for Schottky and Frenkel pairs, nearly all in halides, and a like calculation of neutral oxygen vacancies was 0.8 eV off; those tests had no larger supercell, with which 21 acceptors' error fell from 0.22 to 0.16 eV."}, "notes": ["The remaining notes are on the crystal's structure and ground state.", "The gap in r²SCAN is typically 20 to 30% too narrow, by our tests."], "caution": "Some of these results are doubtful; see the notes after them.", "structure": {"cell": {"a": 5.738}, "sites": [["Mg", "1a", 0, 0, 0], ["Zn", "3c", 0, 0.5, 0.5], ["Se", "4e", 0.2562, 0.2562, 0.2562]], "relaxed_in": "r²SCAN", "starting_structure": "an ordered model of a disordered alloy, made by putting other elements into a structure from the Materials Project or the Crystallography Open Database and relaxing it with the learned potential PET-OMat"}, "values": {"host_band_gap_eV": 2.63, "stable_charges": [0, -1], "further_charges_may_be_stable": true, "transition_levels": [{"charges": "0/-1", "above_valence_band_eV": 0.43, "below_conduction_band_eV": 2.2, "kind": "hole localised at the defect"}], "formation_energy_with_fermi_level_at_valence_band_top_eV": {"+1": 0.99, "0": 0.94, "-1": 1.37}, "formation_energy_with_fermi_level_in_mid_gap_eV": 0.05, "growth_for_these_energies": {"favours_the_defect": "most", "chemical_potentials_from_elements_at_0_K_eV": {"Li": -2.13, "Mg": -2.91}, "in_equilibrium_with": ["the phases into which the crystal would decompose, in its place", "solid ZnSe from the Materials Project", "solid Li₂Se from the Materials Project", "solid MgSe₂ from the Materials Project"]}, "unpaired_electrons": {"0": 1, "-1": 0}, "capture_of_a_carrier": {"charge_before": 0, "captures": "electron", "zero_phonon_line_eV": 2.2, "relaxation_energy_eV": 0.44, "mean_phonon_energy_meV": 25, "huang_rhys_factor": 17.4, "classical_barrier_to_nonradiative_capture_eV": 1.76, "emission_peak_if_radiative_eV": 1.76, "emission_width_at_300_K_eV": 0.37}}, "ground_state": {"method": "r²SCAN", "program": "our DFT code", "energy_above_hull_meV_per_atom": 14, "magnetic_order": "none"}, "notes_on_the_results": {"notes": ["Charges from +3 to −1 were calculated, in a supercell of 48 atoms whose images lie 9.9 Å apart. There, at one mean-value k-point, away from Γ, VASP relaxed 13 defect structures with PBEsol, and then, with r²SCAN, the best at each charge that the defect held. A relaxation stops, often at its first step in the second functional, once it is predicted to gain under 4 meV more in the first or 8 meV in the second, and that gain is counted. One that runs out of steps may have up to 50 meV left. The size correction (after Kumagai and Oba) uses a static permittivity of 8.8.", "Aligned by the mean electrostatic potential, HSE06's valence-band top lies 0.34 eV below r²SCAN's, and its conduction-band bottom 0.17 eV above r²SCAN's, whose gap is 2.12 eV with the supercell's settings. Unless it is said below, a deep level stays put while those edges move, so its depth changes by that edge's shift.", "With r²SCAN, VASP also relaxed the states that are stable or nearly so in a larger supercell, of 96 atoms whose images lie 14.1 Å apart, and corrected them likewise. That changed their energies by −0.05 eV at +1, −0.04 eV at 0 with the hole trapped and −0.01 eV at −1. The results include those changes, while the structures, the relaxation that follows a capture and any other state's energy are the first cell's. Counting from the valence-band top, the first cell alone gave (0/−1) at 0.40 eV.", "At the level (0/−1) the hole is localised on a single Se (one with 1 Li and 3 Zn neighbours). Its energy is taken from the orbital that it empties, in the distorted cell with that orbital filled, since r²SCAN would spread it out, and moves with the valence-band top from r²SCAN to HSE06. It isn't known whether the defect can turn positive, since no starting structure put a second hole into the first one's distortion.", "At a charge of −1, it has 4 Se at 2.48 Å, where Mg had 4 Se at 2.55 Å. At a charge of 0 the defect has the localised hole. 55% of its orbital is on one Se, with 14% in all on two more Se nearby. The first Se's 3 bonds to Zn, of 2.43 Å, lengthen by 0.07 Å, and its bond to Li, of 2.48 Å, lengthens by 0.33 Å. The Se moves 0.28 Å relative to those neighbours.", "At a charge of +1 it or the atoms near it can rearrange, but the best such structure that was found misses being stable by 0.06 eV where it comes nearest: it has 4 Se at 2.36 to 2.51 Å, where Mg had 4 Se at 2.55 Å, and lies 0.4 Å off the site, and 2 Se atoms have moved 0.9 Å off their sites.", "These energies put the crystal 14 meV per atom above its competing phases of other formulas, which is within the functional's error, so it is taken as level with them, which narrows the chemical potentials' range or fixes them.", "At a charge of 0 the defect can capture an electron from the conduction-band bottom, which frees 2.20 eV. The atoms then move, by 3.5 amu^½ Å in mass-weighted distance, and give 0.44 eV to phonons, so the emission peaks at 1.76 eV. Of that relaxation, 0.11 eV is the correction for the cell's size, mostly for the ions' polarisation beyond it. The motion and its forces are only those within the cell. By the forces that set off that motion, the phonons' mean energy is 25 meV, and so the Huang–Rhys factor is 17. That makes the band 0.25 eV wide at half its height in the cold, and 0.37 eV at 300 K. The two states' parabolas cross 1.8 eV up, which is the classical barrier to capture without light. Any error in HSE06's gap passes into these energies. Stiff modes rule the phonons' mean energy, so the Huang–Rhys factor is a lower bound. In our tests in GaN, this method's emission peaks were 0.15 to 0.9 eV too low.", "With the Fermi level less than 1.26 eV below the conduction-band bottom its energy is below zero, so it would form until it had pushed the Fermi level back.", "Only the nearest neighbours are listed, so longer bonds may be left out. HSE06 often makes so wide a gap too narrow, by a few tenths of an eV or, in the widest, by over 2 eV, so levels may lie further from one edge or both than is given, and one just inside the true gap may be missed. The edges' error also passes into the formation energies of charged states, and of those with a shallow or localised carrier.", "Another form of this crystal is 2 meV per atom lower, so this one may be unstable to a distortion that this supercell can't hold."]}, "run_times": {"this_property": ["Our DFT code, r²SCAN single point (8 atoms, 54 k-points): 3 s on 4 vCPUs (AMD EPYC 9R45).", "Our DFT code, HSE06 single point (8 atoms, 54 k-points): 18 s on 16 vCPUs (AMD EPYC).", "Our DFT code, r²SCAN single point with band energies (8 atoms, 5×5×5 k-mesh, bands at 4 k-points): 8 s on 4 vCPUs (AMD EPYC).", "Our DFT code, r²SCAN DFPT Γ-point phonons, permittivity and Born charges with their ground state (8 atoms, 5×5×5 k-mesh, further k-points of its own for the field's response): 76 s on 4 vCPUs (Intel Xeon 6975P-C).", "pydefect, finite-size charge corrections, 20 runs: 2 to 4 s each on 4 vCPUs, summing to 47 s.", "Its runs, timed or not, include those on the perfect crystal, and any on an element, but not those behind its hull of competing phases."]}}